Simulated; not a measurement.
{"formula": "Sr8AgGa2", "space_group": "Cm", "property": "electric field gradients and quadrupole couplings", "method": {"name": "r²SCAN", "program": "dft", "known_error": "These runs use the DFT code's usual PAW data, as the ground state did."}, "notes": ["The gradients are for atoms at rest. Vzz is the tensor's principal value of largest size. A coupling is the size of eQVzz/h, for the isotope's tabulated quadrupole moment Q (Stone, IAEA, INDC(NDS)-0833, 2021). A site's number counts its element's sites in the structure's order.", "The gradients are those of the magnetic state, whose order, uneven filling of the orbitals or slight distortion can give a site a gradient or an asymmetry that the structure's symmetry forbids. Where it makes a site's atoms differ, the largest is given. An NQR line leaves out the hyperfine field of that order, which would split it."], "caution": "The crystal's structure or ground state is in some doubt; see the notes after the results.", "structure": {"cell": {"a": 9.921, "b": 14.368, "c": 6.913, "beta": 108.27}, "sites": [["Sr", "2a", 0, 0, 0], ["Sr", "2a", 0.2659, 0, 0.592], ["Sr", "4b", 0.1276, 0.2885, 0.7838], ["Sr", "4b", 0.3362, 0.3673, 0.3895], ["Sr", "4b", 0.4229, 0.1352, 0.1795], ["Ag", "2a", 0.6356, 0, 0.9924], ["Ga", "4b", 0.1345, 0.1862, 0.3009]], "relaxed_in": "r²SCAN", "starting_structure": "a calculated one from the Alexandria database"}, "values": {"sites": {"Sr1": {"Vzz_1e21_V_per_m2": 3.57, "asymmetry": 0.08, "isotope": "87Sr", "quadrupole_coupling_size_MHz": 26.3, "highest_NQR_line_MHz": 4.39}, "Sr2": {"Vzz_1e21_V_per_m2": 4.86, "asymmetry": 0.3, "isotope": "87Sr", "quadrupole_coupling_size_MHz": 35.9, "highest_NQR_line_MHz": 5.93}, "Sr3": {"Vzz_1e21_V_per_m2": -4.54, "asymmetry": 0.37, "isotope": "87Sr", "quadrupole_coupling_size_MHz": 33.5, "highest_NQR_line_MHz": 5.51}, "Sr4": {"Vzz_1e21_V_per_m2": -4.75, "asymmetry": 0.16, "isotope": "87Sr", "quadrupole_coupling_size_MHz": 35.0, "highest_NQR_line_MHz": 5.82}, "Sr5": {"Vzz_1e21_V_per_m2": 6.65, "asymmetry": 0.69, "isotope": "87Sr", "quadrupole_coupling_size_MHz": 49.1, "highest_NQR_line_MHz": 7.85}, "Ag": {"Vzz_1e21_V_per_m2": 5.84, "asymmetry": 0.33}, "Ga": {"Vzz_1e21_V_per_m2": 7.24, "asymmetry": 0.34, "Vzz_axis": "at 72° to its shortest bond (to Sr)", "isotope": "69Ga", "quadrupole_coupling_size_MHz": 29.9, "highest_NQR_line_MHz": 15.2}}}, "ground_state": {"method": "r²SCAN", "program": "dft", "energy_above_hull_meV_per_atom": null, "magnetic_order": "ferromagnetic", "kind_of_order_is_decided_in_this_method": false}, "notes_on_the_results": {"notes": ["At Sr1, Sr2, Sr3, Sr4, Sr5 and Ag, a coarser mesh of k-points may change the gradient by up to a quarter, or by 0.04 × 10²¹ V/m² where it is small.", "The remaining notes are on the crystal's structure and ground state.", "The magnetic order is undecided, since no order with opposed spins was tried. DFT often gives a metal weak moments that the real one lacks, so this one's may not be real.", "We don't give the energy above the hull, which is in doubt."]}, "run_times": {"this_property": ["r²SCAN single point with electric field gradients (11 atoms, 480 k-points, spin-polarised): 9.3 min on 16 vCPUs (Intel Xeon).", "r²SCAN single point with electric field gradients on a coarser k-mesh as a check (11 atoms, 200 k-points, spin-polarised): 4.5 min on 16 vCPUs (Intel Xeon).", "Together these used 3.7 vCPU-hours."]}}